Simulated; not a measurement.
{"material": "amorphous Ho₀.₆Ge₀.₄O₁.₇ on 4H-SiC", "family": "amorphous insulators on GaN and silicon carbide", "design": {"channel": "4H-SiC", "host": "Ho", "guest": "Ge", "share": 0.4, "nitrogen": 0}, "what": "one cell of amorphous Ho₀.₆Ge₀.₄O₁.₇", "formula": "Ho24Ge16O68", "method": "Quenched from the melt with the learned potential PET-MAD, which also gave the vibrations, and relaxed with its cell in r²SCAN (our DFT code). The gap with vibrations is from one snapshot, so its difference from the gap at rest is noisy. A gap is at Γ. It passes over one filled level for every 20 anions, and up to as many empty ones that are spread over fewer than ten atoms. The optical permittivity is from r²SCAN in VASP.", "check_against_measurements": {"summary": "Barriers for holes were compared with 18 photoemission values from three groups, mostly of simple oxides on GaN. A change of insulator within one group's values was 0.63 eV off, against 1.03 eV for predicting no change, but among the metal oxides alone it was hardly better than predicting no change. Barriers for electrons failed the same check (1.6 eV off, no better than no change), and oxynitrides, the interface's own dipole and the other properties are unchecked.", "properties": {"barrier for holes": {"bar": "missed, with an error in a change of 0.63 eV, where 0.5 was allowed and predicting no change gives 1.03", "least_change_taken_as_resolved": "0.65 eV"}}, "failed": {"barrier for electrons": "an error in a change of 1.63 eV, against a bar of 0.50 and 1.60 for predicting no change"}}, "known_limit": "Against 12 measured cases on GaN and SiC, ten of this method's conduction edges were within about 0.8 eV, as often high as low. MgO's was about 3 eV too low, and that of an oxide of Al and Ti 1.5 eV too high. So a change in the barrier for electrons between insulators was no better than predicting none. Where our DFT code holds a lanthanide's 4f shell in the core, it uses pslibrary's PAW files with an added f projector. That projector was set by agreement with VASP, so a repeat in VASP isn't wholly independent.", "caveats": ["The learned potential treated Ho as Y. DFT has Ho with its 4f shell in the core, so the edges leave out any 4f levels.", "By our own rule, a cell is partly crystallised if its cations' strongest Bragg peak is over half a perfect crystal's. Glassy ones have 0.15 to 0.4 of it, and some lie between.", "The hybrid's gaps of these glasses can miss those of real films by about 2 eV either way. Silica's is 9.9 eV against a measured 8.9 (Afanas'ev and Stesmans, 2000), and MgO's barriers on GaN are 2.3 eV for holes and 0.1 for electrons, against a measured 1.2 and 2.8 (Supardan and colleagues, 2019)."], "quench_ps": 14.7, "partly_crystallised": false, "density_g_cm3": 6.743, "optical_permittivity_zz": 3.35, "gap_ev": {"r2scan": 3.823, "hse06": 4.885, "dielectric_dependent_pbe0": 6.086, "dielectric_dependent_pbe0_with_vibrations": 5.738}, "cations": {"Ge": {"anions_around": 4.25, "median_bond_angstrom": 1.771}, "Ho": {"anions_around": 6.625, "median_bond_angstrom": 2.293}}, "largest_force_left_ev_angstrom": 0.034, "structure_from_learned_potential": {"lattice_angstrom": [[11.613, 0.0, 0.0], [0.0, 11.613, 0.0], [0.0, 0.0, 11.613]], "sites_fractional": [["O", 0.2511, 0.82, 0.6198], ["O", 0.5461, 0.0451, 0.7942], ["O", 0.8629, 0.2774, 0.446], ["O", 0.1346, 0.0263, 0.5808], ["O", 0.2958, 0.9929, 0.1864], ["O", 0.3013, 0.1423, 0.416], ["Ho", 0.6845, 0.9746, 0.9483], ["Ho", 0.8646, 0.0858, 0.4212], ["Ho", 0.3514, 0.8138, 0.0155], ["O", 0.067, 0.1137, 0.3694], ["Ho", 0.6862, 0.632, 0.4649], ["O", 0.5095, 0.9727, 0.2905], ["O", 0.4059, 0.2243, 0.9233], ["Ho", 0.9308, 0.5679, 0.6631], ["Ho", 0.5107, 0.1025, 0.4265], ["O", 0.5843, 0.1817, 0.5894], ["Ge", 0.2898, 0.2986, 0.8527], ["Ho", 0.3893, 0.1214, 0.0899], ["O", 0.9209, 0.3943, 0.0309], ["O", 0.7274, 0.5901, 0.7519], ["Ge", 0.894, 0.0369, 0.1336], ["Ge", 0.3788, 0.902, 0.2761], ["Ho", 0.685, 0.8764, 0.2868], ["O", 0.4764, 0.599, 0.7102], ["O", 0.7985, 0.484, 0.536], ["O", 0.5747, 0.435, 0.8846], ["Ge", 0.3178, 0.267, 0.3128], ["O", 0.9624, 0.1066, 0.8047], ["O", 0.4533, 0.2123, 0.2507], ["O", 0.1761, 0.3389, 0.3538], ["Ge", 0.1649, 0.1385, 0.4858], ["O", 0.5874, 0.7338, 0.3494], ["O", 0.9224, 0.9257, 0.5161], ["O", 0.7624, 0.9274, 0.7659], ["Ho", 0.1211, 0.9373, 0.2538], ["O", 0.3554, 0.3206, 0.7175], ["Ge", 0.7148, 0.192, 0.1969], ["O", 0.0495, 0.0758, 0.121], ["O", 0.5103, 0.675, 0.0014], ["Ge", 0.8795, 0.4243, 0.4058], ["O", 0.8211, 0.331, 0.7564], ["O", 0.5841, 0.401, 0.66], ["O", 0.1643, 0.8091, 0.1176], ["Ho", 0.0578, 0.2538, 0.2242], ["Ho", 0.5201, 0.2356, 0.762], ["Ge", 0.7384, 0.7609, 0.7517], ["Ge", 0.1794, 0.661, 0.1484], ["O", 0.398, 0.8429, 0.8206], ["O", 0.6981, 0.0056, 0.4359], ["O", 0.4843, 0.9502, 0.5501], ["Ho", 0.944, 0.9342, 0.7039], ["O", 0.0595, 0.5797, 0.1018], ["Ho", 0.4402, 0.7841, 0.6305], ["Ho", 0.7326, 0.3062, 0.5814], ["O", 0.4913, 0.9764, 0.997], ["O", 0.6984, 0.809, 0.1085], ["O", 0.2241, 0.5054, 0.539], ["O", 0.1132, 0.9283, 0.7907], ["O", 0.5509, 0.5101, 0.431], ["O", 0.6722, 0.3115, 0.1172], ["O", 0.9672, 0.4093, 0.2782], ["O", 0.3225, 0.0516, 0.7319], ["Ho", 0.0882, 0.4513, 0.9468], ["Ge", 0.4107, 0.9919, 0.8521], ["O", 0.233, 0.6263, 0.2855], ["O", 0.8167, 0.7463, 0.386], ["O", 0.1534, 0.2469, 0.8946], ["O", 0.4006, 0.3554, 0.406], ["O", 0.6818, 0.7768, 0.8914], ["Ho", 0.1971, 0.705, 0.4657], ["O", 0.8936, 0.9577, 0.2626], ["Ge", 0.8368, 0.1798, 0.7781], ["Ho", 0.6483, 0.9918, 0.6239], ["O", 0.6663, 0.2153, 0.3378], ["O", 0.0039, 0.4627, 0.4974], ["Ho", 0.435, 0.6331, 0.3093], ["O", 0.7676, 0.4935, 0.317], ["O", 0.2453, 0.2435, 0.1761], ["O", 0.4113, 0.7822, 0.1916], ["O", 0.3826, 0.6607, 0.4946], ["Ho", 0.8855, 0.5302, 0.1596], ["O", 0.8858, 0.7472, 0.7264], ["O", 0.0324, 0.5127, 0.7961], ["Ge", 0.9449, 0.7913, 0.4474], ["O", 0.0141, 0.6988, 0.5461], ["Ho", 0.1011, 0.0644, 0.93], ["O", 0.6484, 0.7763, 0.628], ["O", 0.2709, 0.8704, 0.3749], ["O", 0.2791, 0.4334, 0.9195], ["O", 0.8786, 0.9895, 0.9945], ["O", 0.8101, 0.1251, 0.6347], ["Ho", 0.4272, 0.5093, 0.0096], ["Ge", 0.6574, 0.6959, 0.0206], ["Ho", 0.4111, 0.4743, 0.5626], ["Ge", 0.5928, 0.5189, 0.757], ["O", 0.7378, 0.5673, 0.0357], ["Ge", 0.2202, 0.9504, 0.6843], ["O", 0.2829, 0.6315, 0.0398], ["O", 0.8701, 0.1798, 0.2054], ["O", 0.0565, 0.7902, 0.3479], ["O", 0.1347, 0.2631, 0.5667], ["O", 0.2839, 0.0097, 0.9523], ["Ho", 0.569, 0.3832, 0.2936], ["Ge", 0.1385, 0.3955, 0.4904], ["O", 0.7256, 0.1761, 0.8845], ["Ho", 0.7525, 0.3757, 0.9519], ["O", 0.4687, 0.4903, 0.1858], ["O", 0.7036, 0.0531, 0.1385]]}, "structure_after_r2scan": {"lattice_angstrom": [[11.735, 0.111, 0.145], [0.111, 11.497, -0.106], [0.145, -0.106, 11.336]], "sites_fractional": [["O", 0.2539, 0.8118, 0.6234], ["O", 0.5441, 0.0491, 0.7932], ["O", 0.8755, 0.2755, 0.4347], ["O", 0.1313, 0.0186, 0.5862], ["O", 0.296, 0.9924, 0.1895], ["O", 0.3014, 0.1391, 0.4253], ["Ho", 0.6823, 0.9768, 0.953], ["Ho", 0.8689, 0.0803, 0.4249], ["Ho", 0.3512, 0.819, 0.0174], ["O", 0.0698, 0.1094, 0.3763], ["Ho", 0.6892, 0.6259, 0.4524], ["O", 0.5076, 0.9687, 0.2983], ["O", 0.4049, 0.2267, 0.9242], ["Ho", 0.9234, 0.5656, 0.6645], ["Ho", 0.5089, 0.1036, 0.4329], ["O", 0.5856, 0.1803, 0.5928], ["Ge", 0.2926, 0.2994, 0.8477], ["Ho", 0.3862, 0.1216, 0.0905], ["O", 0.9171, 0.3994, 0.0228], ["O", 0.7282, 0.5915, 0.7517], ["Ge", 0.8998, 0.0349, 0.133], ["Ge", 0.3766, 0.9039, 0.2836], ["Ho", 0.683, 0.8778, 0.2876], ["O", 0.48, 0.6025, 0.7107], ["O", 0.7984, 0.4815, 0.5338], ["O", 0.5764, 0.4346, 0.8811], ["Ge", 0.313, 0.2625, 0.3197], ["O", 0.9591, 0.1098, 0.803], ["O", 0.4509, 0.2073, 0.2542], ["O", 0.1725, 0.3312, 0.3682], ["Ge", 0.164, 0.1348, 0.4958], ["O", 0.5906, 0.728, 0.3385], ["O", 0.9193, 0.9226, 0.5216], ["O", 0.7623, 0.9313, 0.7659], ["Ho", 0.1226, 0.9358, 0.256], ["O", 0.367, 0.3215, 0.7136], ["Ge", 0.7173, 0.1938, 0.2055], ["O", 0.0515, 0.0748, 0.119], ["O", 0.5099, 0.6751, 0.0049], ["Ge", 0.888, 0.4265, 0.4025], ["O", 0.8108, 0.3345, 0.751], ["O", 0.5868, 0.4022, 0.6514], ["O", 0.1652, 0.8112, 0.1149], ["Ho", 0.0579, 0.2495, 0.2365], ["Ho", 0.5321, 0.243, 0.7691], ["Ge", 0.7377, 0.7635, 0.7492], ["Ge", 0.1809, 0.6612, 0.1437], ["O", 0.4002, 0.8443, 0.8186], ["O", 0.6991, 0.011, 0.4325], ["O", 0.4883, 0.9491, 0.5507], ["Ho", 0.945, 0.9293, 0.711], ["O", 0.0635, 0.5814, 0.0936], ["Ho", 0.4426, 0.7834, 0.628], ["Ho", 0.7292, 0.3023, 0.5633], ["O", 0.4893, 0.9783, 0.9986], ["O", 0.6965, 0.8182, 0.1033], ["O", 0.225, 0.5058, 0.5496], ["O", 0.1112, 0.9241, 0.7985], ["O", 0.5514, 0.5069, 0.4245], ["O", 0.6728, 0.3107, 0.1208], ["O", 0.978, 0.4168, 0.2707], ["O", 0.3174, 0.0491, 0.7305], ["Ho", 0.0851, 0.446, 0.9383], ["Ge", 0.4107, 0.9954, 0.8502], ["O", 0.2353, 0.6254, 0.2819], ["O", 0.8166, 0.7491, 0.3826], ["O", 0.1561, 0.2483, 0.8872], ["O", 0.3944, 0.3572, 0.4079], ["O", 0.6697, 0.7825, 0.8873], ["Ho", 0.1962, 0.7011, 0.4671], ["O", 0.9003, 0.9557, 0.2636], ["Ge", 0.8342, 0.1834, 0.7727], ["Ho", 0.6503, 0.9916, 0.6227], ["O", 0.6645, 0.227, 0.3502], ["O", 0.0051, 0.4609, 0.5032], ["Ho", 0.436, 0.633, 0.3041], ["O", 0.781, 0.5017, 0.3135], ["O", 0.2423, 0.2393, 0.1813], ["O", 0.4089, 0.783, 0.1938], ["O", 0.3818, 0.658, 0.4915], ["Ho", 0.8906, 0.5368, 0.1535], ["O", 0.8856, 0.7462, 0.7368], ["O", 0.0335, 0.5022, 0.7835], ["Ge", 0.9437, 0.7876, 0.4458], ["O", 0.0105, 0.695, 0.5465], ["Ho", 0.1035, 0.0711, 0.9264], ["O", 0.6529, 0.7764, 0.6218], ["O", 0.2655, 0.8712, 0.3814], ["O", 0.2752, 0.4355, 0.9178], ["O", 0.8748, 0.9882, 0.9927], ["O", 0.81, 0.1271, 0.626], ["Ho", 0.4242, 0.5115, 0.0006], ["Ge", 0.6541, 0.6998, 0.0193], ["Ho", 0.4121, 0.4764, 0.5635], ["Ge", 0.5971, 0.5203, 0.7517], ["O", 0.7389, 0.5723, 0.0337], ["Ge", 0.2189, 0.944, 0.6892], ["O", 0.2877, 0.6378, 0.0324], ["O", 0.8707, 0.1793, 0.2062], ["O", 0.0587, 0.7869, 0.3466], ["O", 0.1345, 0.26, 0.5848], ["O", 0.2829, 0.0147, 0.9542], ["Ho", 0.5527, 0.3764, 0.2877], ["Ge", 0.1391, 0.3941, 0.509], ["O", 0.721, 0.1782, 0.8819], ["Ho", 0.7498, 0.3789, 0.9532], ["O", 0.4595, 0.4856, 0.1778], ["O", 0.6989, 0.0538, 0.1487]]}, "run_times": ["r²SCAN and HSE06 on the channel's crystal in our DFT code (8 atoms): 8 s on 16 vCPUs (Intel Xeon).", "melt, quench and vibrations of the glass with PET-MAD, 6 runs (108 atoms): 1,065 to 2,475 s each on 4 vCPUs (AMD EPYC, Intel Xeon).", "r²SCAN relaxation of the glass in our DFT code, 6 runs (108 atoms): 215 to 814 s each on 16 vCPUs (Intel Xeon).", "levels of the glass in our DFT code, once with HSE06 and twice with dielectric-dependent PBE0, 6 runs (108 atoms): 336 to 1,143 s each on 16 vCPUs (AMD EPYC, Intel Xeon).", "melt and quench of the insulator on the channel with PET-MAD, 10 runs (280 atoms): 883 to 1,682 s each on 16 vCPUs (AMD EPYC, Intel Xeon).", "r²SCAN relaxation of the stack in our DFT code, 10 runs (376 atoms): 383 to 910 s each on 16 vCPUs (Intel Xeon)."]}